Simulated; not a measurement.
{"formula": "RbAgNpTe3", "space_group": "Cmcm", "property": "relaxed structure and formation energy", "method": {"name": "r²SCAN+rVV10", "program": "dft", "known_error": "On compounds of Pa to Cm in our tests, with or without rVV10, it missed over 50 measured formation enthalpies by 0.07 to 0.08 eV per atom and 147 volumes by 2.2% on average."}, "notes": ["A learned potential took the relaxation's first steps, and DFT finished it. No distortion of lower symmetry was looked for, except any that an order of spins or orbitals brings, so the crystal may be unstable against one.", "The values with spin–orbit coupling rest on a further run, with no atom moved and the spins started along c. All the others leave it out. With Pa to Cm we haven't tested the coupling's effect on the formation energy against measurement, and it can differ much between functionals and between programs.", "The hull is built from a list of measured and predicted phases of these elements, in the same method. Most of those were relaxed by a learned potential and then loosely by DFT, which in a few left the potential's cell as it was.", "In our tests the cohesive energies of 22 transition metals missed by 0.4 eV per atom on average, and a compound carries its elements' errors in proportion.", "In our tests the cohesive energies of Th to Cm missed by up to 1 eV per atom.", "A label such as Te1 counts that element's sites, in the structure's order.", "The formation energy is relative to bcc Rb, fcc Ag, α-Np and trigonal Te.", "Our list of phases has no other structure of this formula, so none was compared.", "A partly filled 5f shell has several states in r²SCAN, and a calculation can end in one that is up to 0.1 eV per atom above the lowest, with another gap and another ranking of the magnetic orders.", "The moments on neptunium are the spins alone, without the orbital moment, which opposes the spin and is usually as large or larger. The real moments on neptunium, and their order, may be quite different, or they may vanish.", "Neptunium has no stable isotope, so this crystal is radioactive.", "Its gap is called direct or indirect in the zone of the magnetic cell, which is twice as large as the crystal's primitive cell and folds its bands.", "With moments on an open 5f shell, the gap in r²SCAN+rVV10 was typically one to two thirds of HSE06's in our tests, both without spin–orbit coupling, which may narrow them.", "r²SCAN+rVV10 can choose the wrong magnetic order, or give one to a crystal that really has none."], "caution": "Some of these results are doubtful; see the notes after them.", "values": {"formation_energy_eV_per_atom": -1.005, "energy_above_hull_meV_per_atom": 1, "cohesive_energy_eV_per_atom": 3.74, "band_gap_eV": 0.77, "gap_is_direct": false, "least_direct_gap_eV": 0.79, "density_g_per_cm3": 6.68, "volume_Å3_per_atom": 33.71, "magnetic_order": "antiferromagnetic", "kind_of_order_is_decided_in_this_method": true, "net_moment_μB_per_formula_unit": 0.0, "formation_energy_with_spin_orbit_eV_per_atom": -0.994, "band_gap_with_spin_orbit_eV": 0.68, "dimensions_of_bonding": 3, "is_polar": false, "nearest_neighbours_Å": {"Ag–Te": 2.77, "Np–Te": 3.07, "Rb–Te": 3.65}, "neighbours": {"Rb": "8 Te (2 at 3.65, 4 at 3.74 and 2 at 3.89 Å)", "Ag": "4 Te (2 at 2.77 and 2 at 2.80 Å) [AgTe₄ tetrahedron, angles 106 to 117°]", "Np": "6 Te (2 at 3.07 and 4 at 3.08 Å) [NpTe₆ octahedron, angles 86 to 94°]", "Te1": "2 Ag at 2.80 Å, 2 Np at 3.07 Å and 2 Rb at 3.65 Å", "Te2": "1 Ag at 2.77 Å, 2 Np at 3.08 Å and 3 Rb (2 at 3.74 and 1 at 3.89 Å)"}, "shortest_distances_of_other_pairs_Å": {"Ag–Np": 3.69, "Rb–Ag": 3.98}, "lowest_mixture_of_other_formulas": [{"formula": "Rb2Ag2NpTe4", "space_group": "C2/m", "share_of_atoms": 0.75, "formation_energy_eV_per_atom": -0.941, "structure_is_from": "Alexandria"}, {"formula": "NpTe2", "space_group": "Immm", "share_of_atoms": 0.25, "formation_energy_eV_per_atom": -1.203, "structure_is_by_analogy": true}], "energy_above_that_mixture_meV_per_atom": 1}, "structure": {"cell": {"a": 4.463, "b": 15.742, "c": 11.515}, "sites": [["Rb", "4c", 0, 0.2488, 0.25], ["Ag", "4c", 0, 0.5391, 0.25], ["Np", "4a", 0, 0, 0], ["Te", "4c", 0, 0.9319, 0.25], ["Te", "8f", 0, 0.3689, 0.5454]], "relaxed_in": "r²SCAN+rVV10", "before_relaxation": {"source": "a calculated one from the Open Quantum Materials Database", "space_group": "Cmcm", "cell": {"a": 4.478, "b": 16.142, "c": 11.493}, "sites": [["Rb", "4c", 0, 0.247, 0.25], ["Ag", "4c", 0, 0.5392, 0.25], ["Np", "4a", 0, 0, 0], ["Te", "4c", 0, 0.9329, 0.25], ["Te", "8f", 0, 0.3723, 0.5426]]}}, "notes_on_the_results": {"notes": ["Through its 4 Te, Ag shares edges with 4 Np, and corners with 2 Ag (Ag–Te–Ag 106°). Through its 6 Te, Np shares edges with 4 Ag and 2 Np, and corners with 2 Np (Np–Te–Np 139°). That count leaves out Rb.", "The relaxed crystal is itself among the listed phases, one from OQMD.", "Spin–orbit coupling changes the gap by at most a third, and on average narrows the direct gaps by under a third of the least one, so the bands are taken not to be inverted by it. Its band edges weren't searched for again with spin–orbit coupling, so its gap with that may be too wide."]}, "run_times": {"relaxation_and_ground_state": ["The learned potential PET-OMat, first guess at the structure, which DFT may not use (12 atoms): 9 s on 4 vCPUs (Intel Xeon).", "r²SCAN+rVV10 single point (12 atoms, 24 k-points, spin-polarised): 3.5 min on 4 vCPUs (Intel Xeon).", "r²SCAN+rVV10 single point, 15 runs (spin-polarised): from 32 s (24 atoms, 60 k-points, light settings) to 20 min (24 atoms, 90 k-points, light settings) on 16 vCPUs, summing to 43 min.", "r²SCAN+rVV10 relaxation, 2 runs (spin-polarised): 8.6 min (12 atoms, 120 k-points, 7 steps) and 12 min (24 atoms, 24 k-points, 6 steps) on 16 vCPUs (Intel Xeon).", "r²SCAN+rVV10 single point with band energies, 4 runs (24 atoms, spin-polarised): from 2.7 min (20 k-points, bands at 13 k-points) to 6.6 min (60 k-points, bands at 86 k-points) on 16 vCPUs (Intel Xeon), summing to 20 min.", "r²SCAN+rVV10+SOC single point with band energies (24 atoms, 20 k-points, bands at 13 k-points): 15 min on 16 vCPUs (AMD EPYC).", "Together these used 26 vCPU-hours."]}}